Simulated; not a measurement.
{"title": "C₂H₂(g) → C₂H₂*, at a bare C atom on otherwise H-covered diamond(110)", "sort": "addition to dangling bonds", "process": "epitaxy on diamond from the vapour, or its doping, pretreatment or contamination", "equation": "C₂H₂(g) → C₂H₂*", "surface": "H-covered diamond(110): unreconstructed. Each dangling bond bears H, except at the reacting site. The site is two bonded surface atoms (C and C), of which the first bears nothing and the second H. The step takes place at the first of those two atoms. What it costs to uncover a site isn't counted. In the equation, * marks a group on the surface.", "molecules": ["acetylene"], "series": [{"series": "addition to dangling bonds, as the face changes (reaction: C₂H₂(g) → C₂H₂*; crystal: diamond; cover of the other sites: H; other atom's group: H; at a bare C atom)", "what_changes": "the face", "here": "(110)"}, {"series": "addition to dangling bonds, as the reaction changes (crystal: diamond; face: (110); cover of the other sites: H; other atom's group: H; at a bare C atom)", "what_changes": "the reaction", "here": "C₂H₂(g) → C₂H₂*"}], "method": {"slab": "The slab has 4 atomic layers, and was built at the bulk's r²SCAN+rVV10 lattice constants. Its lowest layer is held, as is the underside's ending of H. The top's reconstruction and cover were chosen, and weren't tested against others. For this record DFT relaxed all but the 48 held atoms of the slab's 143 (C₉₆H₄₇), in a periodic cell of 10.06 by 10.67 Å at 90° (1.07 nm²) that is 22.5 Å high. Any DFT that went into making the slab beforehand, as for its lattice constants, was done in our DFT code, another plane-wave PAW code.", "dft": "Plane-wave PAW DFT in VASP 6.6.1, with a cutoff of 500 eV, a 2×2 mesh of k-points shifted from Γ by 0.5 and 0.5 of a step, Gaussian smearing of 0.02 eV and a dipole correction. Each gas is one molecule in a box, at the same cutoff. The PAW datasets are VASP's C_GW_new and H_GW, whose projectors are applied in real space on slabs. Structures were converged on r²SCAN+rVV10's own forces, to 0.03 eV/Å unless a doubt says otherwise, by our optimiser, in which a learned potential only chooses the next point. Each energy is then a single point from a fresh start, with its total moment held at a whole number. Where a closed shell on a slab had orbitals that polarise easily, or a narrow gap, a start with opposed moments was tried too, and a triplet if that won, if the gap was narrow or, in r²SCAN+rVV10, if one atom had filled and empty levels close together. A molecule with a small gap was tried at other total moments. Other methods began from r²SCAN+rVV10's moments, and on a slab kept an open shell's total. The lowest state is given, and that search can miss a lower one. The values in HSE06-D3(BJ), rev-vdW-DF2 and RPBE are such single points on r²SCAN+rVV10's structures, and not those methods' own minima or saddles. RPBE has no dispersion term, so can put a state that dispersion binds, as it does a large adsorbed molecule, far too high. Short launches in RPBE start each run, seed its spins, and print the charges of r²SCAN+rVV10's orbitals, which they then hold still. Their energies and forces, of which VASP can warn, aren't used.", "search": "Paths were searched with the potential PET-MAD (PET-MAD-S 1.6, learned from r²SCAN without spin), with D3(BJ) added. From 1 choice of reacting atoms it relaxed 97 poses with the bonds half made, tried to climb from 3 of them to saddles, and drove the bonds from 10 other starts, and found 13 paths, repeats included. One of the lowest paths was then tried in DFT. Each saddle has a negative curvature in DFT, and was followed down on both sides. A lower path, or another reaction altogether, may exist. Any barrier between the gas and the path's start wasn't searched for in DFT.", "clusters": "A value “on a cluster” is the slab's in HSE06-D3(BJ), plus the named method's less HSE06-D3(BJ)'s on C6H11, which is cut from each structure around the reacting atoms, with H on its 7 cut bonds. A gas is its own cluster. Those runs are PySCF's, all-electron and scalar-relativistic (X2C), with density fitting and no counterpoise correction. The functionals are in x2c-TZVPPall with added diffuse functions, and the VV10 and rVV10 terms are evaluated on densities that were converged without them. CCSD(T) is on restricted Hartree–Fock orbitals in x2c-TZVPPall, with a frozen core, and without the empty natural orbitals that MP2 and HSE06 hardly fill. MP2 adds those orbitals and the step to x2c-QZVPPall with diffuse functions, without extrapolating. Whatever the cluster leaves out, such as most of a molecule's binding by dispersion, stays the hybrid's. As a test of the cut, the change from r²SCAN+rVV10 to HSE06-D3(BJ) in the barrier differs by 0.01 eV between cluster and slab, or 3% of that value. In six other cases, ωB97M-V's values on a cluster lay a mean 0.07 eV (6%) from its values on the whole slab in our DFT code, mostly binding more, and 0.19 eV (25%) for one adsorption.", "zero_point_terms": "They are harmonic, from the vibrations of 10 atoms at and around the reacting bonds, with all the others held. Each is for r²SCAN+rVV10's own states, and needn't suit a method whose value is between others. DFT's are from central differences of 0.03 Å, which soften the turning of an X–H, so that a free H₂'s or HF's reads up to about 200i cm⁻¹. "}, "known_errors": ["This sort of step missed our check against measurements. Against the measured activation energy of acetylene's sticking on Si(001), with zero-point terms added and the lowest of our mechanisms, r²SCAN+rVV10 was 0.50 eV too low (311% of its size). On the same structures the error was 0.48 eV (302%) in HSE06-D3(BJ), 0.41 eV (255%) in rev-vdW-DF2, 0.01 eV (6%) in RPBE. An apparent activation energy of sticking is only a rough measure of the saddle's energy from the gas. These checks, and any counts of repeated searches, are from calculations in our DFT code, another code. On our DFT code's structures for 81 cases, VASP's barriers and energies differed from that code's by a mean 0.016 eV in r²SCAN+rVV10 (1.4% of their mean size), by 0.009 eV or less in HSE06-D3(BJ) and RPBE (under 1%), and by 0.031 eV in rev-vdW-DF2 (3%). In the 38 quickest of 64 cases that were repeated whole, r²SCAN+rVV10's values differed by a median 0.013 eV (1%). But three of those searches ended with another path or site, and had values up to fourfold, or 1.5 eV, apart.", "In 94 random steps of this kind, a second search with two to four times the tries found a path more than 0.1 eV lower, or one with no barrier, in 6, where barriers averaged 1.0 eV. Six slower ones hadn't ended, and neither search can find a mechanism that wasn't among its routes.", "In our DFT code, a finer k-mesh moved barriers and reaction energies by under 0.01 eV on average (under 1%), and by 0.17 eV at most.", "Energies are electronic ones, extrapolated to no smearing, with no zero-point, thermal or entropy terms and no spin–orbit coupling. They hold for this slab and coverage, and the slab's size wasn't varied for this case."], "reacting_bonds": {"site_and_mechanism": "one C atom bonds to the bare site", "bonds_to_form": ["C144–C11"]}, "outcome": "One saddle was found on the path.", "values": [{"quantity": "barrier", "definition": "The energy of the saddle less that of the path's start.", "eV": {"r²SCAN+rVV10": 0.49, "CCSD(T) on a cluster": 0.63, "HSE06-D3(BJ)": 0.56, "rev-vdW-DF2": 0.42, "RPBE": 0.77, "ωB97M-V on a cluster": 0.69}, "agreement": "The slab's 3 methods with dispersion span 0.14 eV, or 29% of r²SCAN+rVV10's value.", "zero_point_term_to_add_eV": {"r²SCAN+rVV10": -0.01}}, {"quantity": "saddle's energy from the gas", "definition": "The energy of the saddle less that of the reactants apart. It's negative where the saddle lies below the gas's level.", "eV": {"r²SCAN+rVV10": 0.24, "CCSD(T) on a cluster": 0.39, "HSE06-D3(BJ)": 0.32, "rev-vdW-DF2": 0.19, "RPBE": 0.81, "ωB97M-V on a cluster": 0.45}, "agreement": "The slab's 3 methods with dispersion agree on the sign, and span 0.13 eV, or 54% of r²SCAN+rVV10's value. RPBE, without dispersion, has the same sign as r²SCAN+rVV10.", "zero_point_term_to_add_eV": {"r²SCAN+rVV10": 0.01}}, {"quantity": "reverse barrier", "definition": "The energy of the saddle less that of the path's end.", "eV": {"r²SCAN+rVV10": 0.72, "CCSD(T) on a cluster": 0.84, "HSE06-D3(BJ)": 0.88, "rev-vdW-DF2": 0.61, "RPBE": 0.47, "ωB97M-V on a cluster": 0.89}, "agreement": "The slab's 3 methods with dispersion span 0.27 eV, or 38% of r²SCAN+rVV10's value.", "zero_point_term_to_add_eV": {"r²SCAN+rVV10": -0.11}}, {"quantity": "largest rise", "definition": "Each method's own largest rise from one state to a later one, between the reactants and the products, among the states that it calculated. In r²SCAN+rVV10 it's from the path's start to the saddle.", "eV": {"r²SCAN+rVV10": 0.49, "CCSD(T) on a cluster": 0.63, "HSE06-D3(BJ)": 0.56, "rev-vdW-DF2": 0.42, "RPBE": 0.81, "ωB97M-V on a cluster": 0.69}, "agreement": "The slab's 3 methods with dispersion span 0.14 eV, or 29% of r²SCAN+rVV10's value.", "zero_point_term_to_add_eV": {"r²SCAN+rVV10": -0.01}}, {"quantity": "adsorption energy", "definition": "The energy of the path's start less that of the reactants apart. It's negative where the gas binds, before it reacts. Only places near the reacting sites were searched.", "eV": {"r²SCAN+rVV10": -0.24, "CCSD(T) on a cluster": -0.24, "HSE06-D3(BJ)": -0.25, "rev-vdW-DF2": -0.24, "RPBE": 0.03, "ωB97M-V on a cluster": -0.24}, "agreement": "The slab's 3 methods with dispersion agree on the sign, and span 0.01 eV, or 4% of r²SCAN+rVV10's value.", "zero_point_term_to_add_eV": {"r²SCAN+rVV10": 0.03}}, {"quantity": "reaction energy", "definition": "The energy of the path's end less that of the reactants apart. It's negative where the step releases energy. The product is the minimum in which this path ends, and may not be the lowest.", "eV": {"r²SCAN+rVV10": -0.48, "CCSD(T) on a cluster": -0.45, "HSE06-D3(BJ)": -0.56, "rev-vdW-DF2": -0.42, "RPBE": 0.34, "ωB97M-V on a cluster": -0.44}, "agreement": "The slab's 3 methods with dispersion agree on the sign, and span 0.14 eV, or 29% of r²SCAN+rVV10's value. RPBE, without dispersion, has the opposite sign to r²SCAN+rVV10.", "zero_point_term_to_add_eV": {"r²SCAN+rVV10": 0.12}}], "rate_constants": {"about": "log₁₀ of rates in s⁻¹ over one saddle at one site, by harmonic transition-state theory. Each takes its method's energies, and r²SCAN+rVV10's quantum vibrations of the atoms that the zero-point terms cover, with those under 50 cm⁻¹ raised to that. The spread is that of the methods with dispersion. It isn't the whole error, since tunnelling, other paths, anharmonic motion and the other atoms' entropy are left out. None is given where a barrier is too low for the theory, or from a molecule that the method binds by under 3kT. They haven't been checked against measurements, and aren't rates of growth or etching.", "tables": [{"of": "From the gas over the saddle. It's for a free site and an ideal gas at 1 Torr, and holds while adsorbed molecules mostly desorb again. None is given where they would mostly fill the site.", "rates": [{"celsius": 700, "log10_per_second": {"r²SCAN+rVV10": 1.3, "CCSD(T) on a cluster": 0.6, "HSE06-D3(BJ)": 0.9, "rev-vdW-DF2": 1.6, "RPBE": -1.6, "ωB97M-V on a cluster": 0.2}, "spread_in_decades": 1.4}, {"celsius": 900, "log10_per_second": {"r²SCAN+rVV10": 1.6, "CCSD(T) on a cluster": 1.0, "HSE06-D3(BJ)": 1.3, "rev-vdW-DF2": 1.9, "RPBE": -0.8, "ωB97M-V on a cluster": 0.7}, "spread_in_decades": 1.2}, {"celsius": 1100, "log10_per_second": {"r²SCAN+rVV10": 1.9, "CCSD(T) on a cluster": 1.3, "HSE06-D3(BJ)": 1.6, "rev-vdW-DF2": 2.1, "RPBE": -0.2, "ωB97M-V on a cluster": 1.1}, "spread_in_decades": 1.0}]}, {"of": "Backwards from the path's end over the saddle.", "rates": [{"celsius": 700, "log10_per_second": {"r²SCAN+rVV10": 10.6, "CCSD(T) on a cluster": 10.0, "HSE06-D3(BJ)": 9.8, "rev-vdW-DF2": 11.2, "RPBE": 11.9, "ωB97M-V on a cluster": 9.7}, "spread_in_decades": 1.5}, {"celsius": 900, "log10_per_second": {"r²SCAN+rVV10": 11.2, "CCSD(T) on a cluster": 10.7, "HSE06-D3(BJ)": 10.5, "rev-vdW-DF2": 11.7, "RPBE": 12.3, "ωB97M-V on a cluster": 10.5}, "spread_in_decades": 1.2}, {"celsius": 1100, "log10_per_second": {"r²SCAN+rVV10": 11.6, "CCSD(T) on a cluster": 11.2, "HSE06-D3(BJ)": 11.1, "rev-vdW-DF2": 12.1, "RPBE": 12.6, "ωB97M-V on a cluster": 11.0}, "spread_in_decades": 1.1}]}]}, "notes": ["HSE06-D3(BJ)'s exact exchange is on VASP's coarser grid (PRECFOCK = Fast). "], "states": {"about": "All of these are r²SCAN+rVV10's, unless a key names another method. An atom's number is its place in the cell, and a bonded neighbour is any atom within about 1.3 times the sum of the covalent radii, which at a saddle can be a mere contact. Energies count from the surface before the step, with any arriving gas far away. An imaginary wavenumber is from DFT's curvature along a direction that the optimiser's model gave, so its size is roughly a lower limit. Stiff vibrations are the harmonic ones above 1300 cm⁻¹, of the atoms around the reacting bonds alone. An atom's moment is that within its Voronoi cell. A slab's gap and edges are those of the whole thin slab at its k-points, surface states and underside included, so they aren't the material's own. Those points omit Γ, so they can overstate even the slab's gap, and serve only to compare states. Where a molecule has no bound empty level, its LUMO is a state of its box. The dipole is the whole cell's, and is positive where its positive end is on top. Bader's charges are from VASP's smooth valence density, in basins that critic2 found, and in tests lay up to 0.23 e from those of our DFT code (about 6% of Si's, and 10% of H's). Bader's charges are left out where their basins were doubtful, and on a slab with covalent bonds between like atoms, where their signs can mislead. Hirshfeld's are on another scale, and are usually several times smaller. ", "in_order": [{"state": "the surface before the step", "is": "a minimum", "stiff_vibrations_per_cm": [1348, 1352, 3027, 3029], "bonded_neighbours_Å": {"C11": "C6 1.49, C7 1.49, C35 1.49"}, "bader_charges_e": {"C11": -0.09}, "hirshfeld_charges_e": {"C11": 0.0}, "moments_muB": {"cell": 1.0, "C11": 0.7}, "gap_eV": {"r²SCAN+rVV10": 2.32, "HSE06-D3(BJ)": 3.05}, "band_edges_from_the_vacuum_eV": {"r²SCAN+rVV10": {"highest_filled": -3.57, "lowest_empty": -1.25}, "HSE06-D3(BJ)": {"highest_filled": -4.0, "lowest_empty": -0.96}}, "dipole_e_Å": -0.09}, {"state": "the arriving gas", "is": "a molecule of C₂H₂", "stiff_vibrations_per_cm": [2057, 3406, 3507], "bonded_neighbours_Å": {"C144": "H147 1.06, C145 1.20"}, "hirshfeld_charges_e": {"C144": -0.1}, "homo_lumo_gap_eV": {"r²SCAN+rVV10": 7.35, "HSE06-D3(BJ)": 7.76}}, {"state": "the path's start", "is": "a minimum", "energy_eV": -0.24, "lengths_Å": {"C144–C11": 3.38}, "stiff_vibrations_per_cm": [1350, 1360, 2038, 3042, 3045, 3336, 3472], "bonded_neighbours_Å": {"C11": "C7 1.49, C6 1.49, C35 1.49", "C144": "H147 1.07, C145 1.20"}, "hirshfeld_charges_e": {"C11": 0.0, "C144": -0.08}, "moments_muB": {"cell": 1.0, "C11": 0.67}, "gap_eV": {"r²SCAN+rVV10": 2.18, "HSE06-D3(BJ)": 2.91}, "dipole_e_Å": -0.12}, {"state": "the saddle", "is": "a saddle", "energy_eV": 0.24, "lengths_Å": {"C144–C11": 2.21}, "imaginary_wavenumber_per_cm": 373, "stiff_vibrations_per_cm": [1341, 1348, 1770, 3076, 3078, 3276, 3371], "bonded_neighbours_Å": {"C11": "C7 1.50, C6 1.50, C35 1.52", "C144": "H147 1.07, C145 1.24"}, "hirshfeld_charges_e": {"C11": 0.04, "C144": -0.07}, "moments_muB": {"cell": 1.0, "C11": 0.46, "C145": 0.43, "C144": -0.15}, "gap_eV": {"r²SCAN+rVV10": 1.64, "HSE06-D3(BJ)": 2.25}, "dipole_e_Å": -0.26}, {"state": "the path's end", "is": "a minimum", "energy_eV": -0.48, "lengths_Å": {"C144–C11": 1.57}, "stiff_vibrations_per_cm": [1302, 1323, 1368, 1602, 3072, 3074, 3159, 3228], "bonded_neighbours_Å": {"C11": "C7 1.53, C6 1.53, C144 1.57, C35 1.58", "C144": "H147 1.08, C145 1.31, C11 1.57"}, "hirshfeld_charges_e": {"C11": 0.03, "C144": -0.04}, "moments_muB": {"cell": 1.0, "C145": 0.85}, "gap_eV": {"r²SCAN+rVV10": 1.96, "HSE06-D3(BJ)": 2.64}, "dipole_e_Å": -0.18}]}, "structures": {"about": "Positions in Å of the reacting groups and the atoms that hold them, with the vacuum along +z. The slab is periodic in its plane, so two bonded atoms may be printed a cell apart. The minima and saddles are r²SCAN+rVV10's.", "the path's start": "C6 3.78 2.71 10.63; C7 6.28 2.71 10.63; C11 5.03 3.51 10.54; C35 5.03 4.46 9.38; C144 5.07 2.81 13.84; C145 5.10 1.92 14.65; H146 5.12 1.14 15.37; H147 5.05 3.58 13.10", "the saddle": "C6 3.77 2.69 10.62; C7 6.29 2.69 10.62; C11 5.03 3.50 10.59; C35 5.03 4.46 9.41; C144 5.04 4.04 12.74; C145 5.07 3.09 13.54; H146 5.10 2.06 13.83; H147 5.01 5.11 12.75", "the path's end": "C6 3.76 2.66 10.61; C7 6.30 2.66 10.61; C11 5.03 3.51 10.71; C35 5.03 4.46 9.44; C144 5.04 4.02 12.19; C145 5.06 3.23 13.23; H146 5.09 2.18 13.49; H147 5.01 5.08 12.43"}, "run_times": ["relaxations with the learned potential PET-MAD and D3(BJ) (143 atoms): 42 s on 8 vCPUs (AMD EPYC).", "search for the step's paths with the learned potential PET-MAD and D3(BJ) (147 atoms): 446 s on 16 vCPUs (Intel Xeon).", "single points of a molecule or a capped cluster in HSE06-D3(BJ), ωB97M-V, r²SCAN+rVV10, in a triple-zeta basis, in PySCF, 5 runs (4 to 17 atoms): 11 to 179 s each on 8 vCPUs (AMD EPYC).", "CCSD(T) of a molecule or a capped cluster in a triple-zeta basis, with MP2 in a quadruple-zeta one, in PySCF, 2 runs (4 to 13 atoms): 8 to 142 s each on 8 vCPUs (AMD EPYC).", "CCSD(T) of a molecule or a capped cluster in a triple-zeta basis, with MP2 in a quadruple-zeta one, in PySCF, 3 runs (17 atoms): 479 to 512 s each on 16 vCPUs (AMD EPYC)."]}